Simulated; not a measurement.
{"formula": "BaSrYBiO6", "space_group": "F-43m", "property": "band gap under pressure", "method": {"name": "r²SCAN, from cells of slightly less and more volume with the shape and atoms relaxed, at 0 K", "program": "dft", "known_error": "In our tests of r²SCAN on nine mostly stiff crystals without moments, the gap's dE/d ln V was on average 1.0 eV from the measured one and its dE/dP 7 meV per GPa, though a soft crystal's error per GPa can be many times that."}, "notes": ["The slopes leave out spin–orbit coupling, which can change them.", "The remaining notes are on the crystal's structure and ground state.", "The gap in r²SCAN is typically 20 to 30% too narrow, by our tests."], "caution": "Some of these results are doubtful; see the notes after them.", "structure": {"cell": {"a": 8.548}, "sites": [["Ba", "4a", 0, 0, 0], ["Sr", "4b", 0.5, 0.5, 0.5], ["Y", "4c", 0.25, 0.25, 0.25], ["Bi", "4d", 0.75, 0.75, 0.75], ["O", "24g", 0.507, 0.25, 0.25]], "relaxed_in": "r²SCAN", "starting_structure": "a calculated one from the Materials Project"}, "values": {"gap_slope_with_pressure_meV_per_GPa": 70.0, "gap_slope_with_log_volume_eV": -9.12, "least_direct_gap_slope_with_log_volume_eV": -9.96, "hydrostatic_bulk_modulus_GPa": 130}, "ground_state": {"method": "r²SCAN", "program": "dft", "energy_above_hull_meV_per_atom": 52, "band_gap_eV": 2.97, "band_gap_with_spin_orbit_eV": 3.0, "magnetic_order": "none"}, "notes_on_the_results": {"notes": ["With 2% less and more volume (steps of 0.02 in ln V), and the shape and atoms relaxed, the pressure changes by +2.72 and −2.48 GPa, which is a bulk modulus of 130 GPa.", "The r²SCAN gap changes by +177 meV when squeezed and by −188 meV when stretched, so dE/d ln V is −9.12 eV and dE/dP is 70.0 meV per GPa.", "The least direct gap changes by +202 meV when squeezed and by −196 meV when stretched, so its dE/d ln V is −9.96 eV and its dE/dP is 76.5 meV per GPa.", "Its elastic constants didn't settle whether the structure is mechanically stable, and these results are for it with its symmetry kept.", "The remaining notes are on the crystal's structure and ground state.", "Another structure of this formula, one from the Materials Project in space group P222, lies 34 meV per atom below the crystal."]}, "run_times": {"this_property": ["r²SCAN relaxation in a fixed cell (10 atoms, 6×6×6 k-mesh, 1 step): 6 s on 4 vCPUs (AMD EPYC 9R45).", "r²SCAN relaxation in a fixed cell, 2 runs (10 atoms, 6×6×6 k-mesh, 3 steps): 13 s each on 4 vCPUs (AMD EPYC).", "r²SCAN single point with band energies, 3 runs (10 atoms, 4×4×4 k-mesh, bands at 22 k-points): 8 to 9 s each on 4 vCPUs (AMD EPYC), summing to 25 s.", "Together these used 3.8 vCPU-minutes."]}}